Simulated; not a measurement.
{"formula": "Er3NiSi3", "space_group": "C2/m", "property": "optical response and colour of a metal", "method": {"name": "r²SCAN", "program": "our DFT code", "known_error": "In our tests on 21 metals, its reflectance near 633 nm missed the measured one by 4 percentage points in the median, but by 19 to 28 in copper, TiN and AuAl₂, and in an earlier test by 38 in VN."}, "notes": ["The spectrum is that of independent particles, without local fields or spin–orbit coupling. The free electrons' damping isn't calculated, but taken as 0.1 eV. The transitions between bands are smeared by 0.1 eV, and their lifetimes, which would smooth peaks and dips, are left out.", "A reflectance is a flat surface's at normal incidence, and the colour is that of its mirror reflection in daylight. They and ε are means over polarisations. The film is free-standing and has that mean ε, and the sunlight is AM1.5G. The sphere is far smaller than the wavelength, and a value for a range is a mean over photon energy.", "The 4f electrons of Er are held in the core, so every transition from or to them is missing.", "The lowest plasmon is taken as the first energy at which ε₁ rises through zero with an ε₂ under 2, or under 5 if that zero is sharp. The strongest peak of energy loss can lie far higher. Over 8 eV ε₁ often grazes zero, so the plasmon can be many eV wide, and another zero could have counted. Its energy hasn't been tested against measurement.", "The remaining notes are on the crystal's structure and ground state.", "Er is calculated as trivalent, with its 4f electrons held in the core, so their moment and levels are left out. Its PAW file is pslibrary's, regenerated with an added f projector that was set by agreement with VASP."], "values": {"unscreened_plasma_energy_of_free_electrons_eV": 2.41, "least_unscreened_plasma_energy_over_polarisations_eV": 2.13, "polarisation_of_plasmon_and_onset": "in the direction in which the crystal conducts best", "lowest_plasmon_eV": 16.1, "interband_onset_eV": null, "reflectance_percent": {"450 nm": 42, "550 nm": 44, "633 nm": 42, "650 nm": 43}, "permittivity_at_633_nm": {"ε1": 6.0, "ε2": 14}, "interband_ε2": {"0.5 eV": 46, "0.75 eV": 47, "1 eV": 27, "1.25 eV": 16, "1.5 eV": 14, "2 eV": 13, "3 eV": 13, "5 eV": 9.3}, "colour_CIELAB": {"L*": 72, "a*": -2, "b*": 1, "C*": 2}, "sunlight_absorbed_by_an_opaque_piece_percent": 51, "daylight_through_a_10_nm_film_percent": 30, "width_of_hyperbolic_range_eV": 0.0, "absorption_of_a_small_sphere_in_water_um2_per_um3": {"400 to 700 nm": 14, "700 to 1350 nm": 7.1}, "mean_interband_ε2_from_800_to_2500_nm": 29}, "structure": {"cell": {"a": 10.215, "b": 4.146, "c": 13.404, "beta": 110.67}, "sites": [["Er", "4i", 0.0306, 0, 0.3807], ["Er", "4i", 0.1011, 0, 0.9213], ["Er", "4i", 0.2479, 0, 0.2279], ["Ni", "4i", 0.2521, 0, 0.598], ["Si", "4i", 0.3613, 0, 0.4572], ["Si", "4i", 0.3849, 0, 0.9235], ["Si", "4i", 0.4527, 0, 0.7634]], "relaxed_in": "r²SCAN", "starting_structure": "a calculated one from the Materials Project"}, "ground_state": {"method": "r²SCAN", "program": "our DFT code", "energy_above_hull_meV_per_atom": 7, "magnetic_order_without_4f_moments": "none"}, "notes_on_the_results": {"notes": ["The free electrons' plasma energy is 2.41 eV (2.8 at 3° from a, 2.2 nearly perpendicular to the ab plane and 2.1 along b). The plasmon is given for light polarised in the direction in which the crystal conducts best. That polarisation's ε₁ first rises through zero at 0.50 eV, but with an ε₂ of 47 that is too damped to count as a plasmon. The lowest zero that is sharp, or has little loss, is the plasmon at 16.10 eV.", "For light polarised in the direction in which the crystal conducts best, the ε₂ of the transitions between bands is already over 1 at 0.3 eV, the lowest energy that is looked at, so no onset is given. A clear window, in which it stays under 1 just above the plasmon, is looked for only where the plasmon lies under 5 eV.", "The absorption of a small sphere of it in water has no strong, clear peak between 0.5 and 5 eV, but rises to 50 μm² per μm³ by 5 eV. The sphere's plasmon needs ε₁ near −3.5 and a small ε₂.", "From 4.51 eV to 5.79 eV, ε₁ is negative for one polarisation and positive for another, and that is the widest of several such stretches. But to count as hyperbolic it has to be larger in size than ε₂ in both, and no such range is 0.05 eV wide. Within that stretch it comes nearest at 4.80 eV, where ε is −0.71 + 9.4i at 40° from c and 0.73 + 9.3i at 20° from a."]}, "run_times": {"this_property": ["Our DFT code, r²SCAN single point with independent-particle optics (14 atoms, 288 k-points, 117 empty bands): 17 min on 16 vCPUs (AMD EPYC)."]}}